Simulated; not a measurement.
{"formula": "Ti3CTe3", "space_group": "P2_1/m", "property": "band gap", "method": {"name": "HSE06, without phonons or spin–orbit coupling, but for the values that name the coupling", "program": "dft", "known_error": "In our tests HSE06 closed several narrow gaps, of up to 0.3 eV, and an optical one of 0.75 eV. A zero can also be false where the real crystal has a lower symmetry."}, "notes": ["The calculation keeps the crystal's symmetry, so it could miss a gap that needs orbitals or charges to order, or atoms to pair."], "caution": "The crystal's structure or ground state is in some doubt; see the notes after the results.", "structure": {"cell": {"a": 7.725, "b": 3.451, "c": 11.161, "beta": 92.56}, "sites": [["Ti", "2e", 0.0843, 0.25, 0.4099], ["Ti", "2e", 0.1115, 0.25, 0.7908], ["Ti", "2e", 0.716, 0.25, 0.3895], ["C", "2e", 0.1102, 0.25, 0.6041], ["Te", "2e", 0.1366, 0.25, 0.1489], ["Te", "2e", 0.6234, 0.25, 0.6165], ["Te", "2e", 0.6273, 0.25, 0.1454]], "relaxed_in": "r²SCAN", "starting_structure": "a guess, made by putting other elements into a known structure and scaling its cell"}, "values": {"band_gap_eV": 0.0, "band_gap_with_spin_orbit_eV": 0.0}, "ground_state": {"method": "r²SCAN", "program": "dft", "energy_above_hull_meV_per_atom": 87, "band_gap_eV": 0.0, "band_gap_with_spin_orbit_eV": 0.0, "magnetic_order": "none"}, "notes_on_the_results": {"notes": ["When HSE06 is made self-consistent with spin–orbit coupling, there is still no gap.", "The remaining notes are on the crystal's structure and ground state.", "The crystal's relaxation moved far from the starting structure."]}, "run_times": {"this_property": ["HSE06 single point with band energies (14 atoms, 48 k-points, bands at 8 k-points): 76 s on 16 vCPUs (Intel Xeon).", "HSE06 single point (14 atoms, 48 k-points): 54 s on 16 vCPUs (Intel Xeon).", "r²SCAN+SOC single point with band energies (14 atoms, 96 k-points, with a search for the band edges over many further k-points): 39 s on 16 vCPUs (Intel Xeon).", "HSE06+SOC single point with band energies (14 atoms, 48 k-points, bands at 3 k-points): 13 min on 16 vCPUs (Intel Xeon).", "Together these used 4.1 vCPU-hours."]}}